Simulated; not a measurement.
{"formula": "YPO4", "space_group": "I4_1/amd", "property": "point defect", "of": {"defect": "S on O's site"}, "method": {"name": "DD-RSH-CAM supercell at one k-point, with the atoms held where r²SCAN left them after a search in PBEsol, and corrected for its size", "program": "VASP 6.6.1, with our DFT code for the band gap and the permittivities, and pydefect 0.10.1 for the correction", "known_error": "This sort of defect wasn't checked systematically, but donors' levels deeper than 0.1 eV were 0.4 eV from measured ones on average, and anion vacancies' 0.2 eV."}, "notes": ["Charges from +4 to −2 were calculated, in a supercell of 72 atoms whose images lie 9.8 Å apart. There, at one mean-value k-point, away from Γ, VASP relaxed 28 defect structures with PBEsol, and then, with r²SCAN, the best at each charge that the defect held. A relaxation stops, often at its first step in the second functional, once it is predicted to gain under 4 meV more in the first or 8 meV in the second, and that gain is counted. One that runs out of steps may have up to 50 meV left. The size correction (after Kumagai and Oba) uses a static permittivity of 8.2 to 9.3 by axis.", "No charge more positive than +4 was calculated, though it may reach one, so a level may be missing. An electron that might trap itself beside it wasn't sought. Only the nearest neighbours are listed, so longer bonds may be left out.", "The remaining notes are on the crystal's structure and ground state.", "The gap in r²SCAN is typically 20 to 30% too narrow, by our tests."], "caution": "Some of these results are doubtful; see the notes after them.", "values": {"host_band_gap_eV": 10.04, "stable_charges": [4, 2, 0, -2], "further_charges_may_be_stable": true, "transition_levels": [{"charges": "+4/+2", "above_valence_band_eV": 1.32, "below_conduction_band_eV": 8.72}, {"charges": "+2/0", "above_valence_band_eV": 2.92, "below_conduction_band_eV": 7.12}, {"charges": "0/-2", "above_valence_band_eV": 7.83, "below_conduction_band_eV": 2.21}]}, "structure": {"origin_choice": 2, "cell": {"a": 6.904, "c": 6.026}, "sites": [["Y", "4a", 0, 0.75, 0.125], ["P", "4b", 0, 0.25, 0.375], ["O", "16h", 0, 0.0754, 0.2157]], "relaxed_in": "r²SCAN", "starting_structure": "a measured one from the Crystallography Open Database"}, "ground_state": {"method": "r²SCAN", "program": "our DFT code", "energy_above_hull_meV_per_atom": 0, "magnetic_order": "none"}, "notes_on_the_results": {"notes": ["VASP then ran DD-RSH-CAM on seven of the defect's structures and on the perfect cell, with the atoms held. Those are the states that were stable in r²SCAN or might become so, and the hybrid hasn't tested any other charge. The valence-band top is the perfect cell's highest level, moved by r²SCAN's step from its k-point to the true top, and the gap of 10.0 eV is DD-RSH-CAM's by our DFT code. DD-RSH-CAM's share of exact exchange falls from 100% at short range to 32% at long range, which is the inverse of the crystal's electronic permittivity, and is half way between at 0.3 Å.", "As the Fermi level rises through the gap, the defect's charge goes from +4 to +2, then 0, then −2. (+4/+2) lies 1.32 eV above the valence-band top and 8.72 eV below the conduction-band bottom. It takes more than one electron at once (negative U), and there the charge +3 lies 0.59 eV higher. (+2/0) lies 2.92 eV above the valence-band top and 7.12 eV below the conduction-band bottom. It takes more than one electron at once (negative U), and there the charge +1 lies 0.24 eV higher. (0/−2) lies 7.83 eV above the valence-band top and 2.21 eV below the conduction-band bottom. It takes more than one electron at once (negative U), and there the charge −1 lies 0.99 eV higher.", "Counting from the valence-band top, the study from r²SCAN's energies, in HSE06's gap of 7.8 eV, has (+2/0) at 1.53 eV; (0/−2) at 6.21 eV. That puts (+2/0) 6.29 eV and (0/−2) 1.61 eV below HSE06's conduction-band bottom.", "At a charge of 0, it has 1 P at 1.96 Å and 2 Y at 2.51 to 2.61 Å, where O had 1 P at 1.54 Å and 2 Y at 2.31 to 2.38 Å, and lies 0.4 Å off the site. At a charge of −2, it has 2 Y at 2.46 to 2.53 Å, 5 O at 2.79 to 2.99 Å and 1 P at 2.82 Å, where O had 1 P at 1.54 Å, 2 Y at 2.31 to 2.38 Å and 5 O at 2.41 to 2.96 Å, and lies 0.3 Å off the site, and one P atom has moved 1.3 Å away from the defect's site. At a charge of +2, it has 1 O at 1.70 Å, where O had 1 P at 1.54 Å and 1 Y at 2.31 Å (of which 1 Y is now 2.76 Å away and 1 P is now 2.11 Å away), and lies 1.0 Å off the site. At a charge of +4, it has 2 O at 1.64 Å, where O had 1 P at 1.54 Å and 1 Y at 2.31 Å (of which 1 Y is now 2.77 Å away and 1 P is now 2.30 Å away), and lies 1.3 Å off the site.", "At a charge of +4, DD-RSH-CAM leaves a force of 1.9 eV/Å, net of any in the perfect cell, on an atom, so that state might gain up to some tenths of an eV by relaxing.", "In the study in r²SCAN, the last hole at a charge of +4 is bound hardly more deeply, if at all, than one that traps itself in the perfect crystal, which gains 0.53 eV with its self-interaction avoided. So it may belong or pass to the host, and that charge may not be stable. In our tests on nine oxides of Zn, Cd or main-group metals, DD-RSH-CAM's gap was always wider than the measured one, by 0.7 eV on average. So this gap may be too wide, and levels may lie nearer one edge or both than is given.", "The remaining notes are on the crystal's structure and ground state.", "Learned potentials relaxed some other structures of this formula and put them higher, and DFT didn't calculate them, so one may still be lower."]}, "run_times": {"this_property": ["Our DFT code, r²SCAN DFPT permittivity and Born charges with their ground state (12 atoms, 4×4×4 k-mesh, further k-points of its own for the field's response): 10 s on 4 vCPUs (Intel Xeon).", "Our DFT code, RPA@r²SCAN dielectric matrix at one q-point with its ground state (12 atoms, 4 k-points, 1,289 empty bands, 150 eV screening cutoff): 20 s on 16 vCPUs (Intel Xeon).", "Our DFT code, DD-RSH-CAM single point (12 atoms, 32 k-points): 20 s on 16 vCPUs (Intel Xeon).", "Our DFT code, DD-RSH-CAM's screened stand-in single point with band energies (12 atoms, 32 k-points, bands at 3 k-points): 36 s on 16 vCPUs (Intel Xeon).", "Our DFT code, r²SCAN single point (12 atoms, 4×4×4 k-mesh): 6 s on 4 vCPUs (AMD EPYC).", "Our DFT code, HSE06 single point with band energies (12 atoms, 32 k-points, bands at 3 k-points): 19 s on 16 vCPUs (AMD EPYC).", "Our DFT code, r²SCAN single point with band energies (12 atoms, 5×5×5 k-mesh, bands at 4 k-points): 7 s on 4 vCPUs (AMD EPYC).", "Our DFT code, r²SCAN DFPT Γ-point phonons, permittivity and Born charges with their ground state (12 atoms, 4×4×4 k-mesh, further k-points of its own for the field's response): 24 s on 16 vCPUs (Intel Xeon).", "pydefect, finite-size charge corrections, 35 runs: 2 to 4 s each on 4 vCPUs (AMD EPYC), summing to 81 s.", "Its runs, timed or not, include those on the perfect crystal, and the semilocal search for the defect's structures."]}}